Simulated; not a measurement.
{"formula": "Zn3Ga6Sn", "space_group": "Cmc2_1", "property": "orbital make-up of the electronic states", "method": {"name": "r²SCAN, with Löwdin's projections of the states", "program": "our DFT code", "known_error": "In our tests on 61 crystals, our DFT code and VASP agreed within 0.05 eV on a centre and 1 point on a share nine times in ten, but another choice of orbitals often changes a share by 10 to 60% of itself, and typically moves a centre by 0.1 eV, or by 0.3 for an early metal's d and 0.7 for a metal's p."}, "notes": ["Our DFT code projects the states on free atoms' orbitals, made orthogonal by Löwdin's method, and our own script averages over energy, so counts and shares are approximate.", "A shell's centre is the mean energy of the middle 80% of its filled states, over all its element's atoms, and its marks are the means around their 10% and 90% points. Its count includes its share of the bonds, so a formally empty shell has one too.", "In our tests against measurement (in arXiv:1505.05245 and arXiv:2007.11150), r²SCAN put the d states of Zn and Cd 1.6 to 3.2 eV too high.", "Energies are from the Fermi level, and states are counted down to −17 eV. A shell may have gaps between its marks, so its centre is a mean and needn't be a level. Weight in a distant band can pull a mark far out, and the centre too.", "Densities of states are of both spins, and are converged to about 5%, except beside narrow peaks and in dips. Those at the Fermi level are averaged over about 0.1 eV, so beside a steep edge they take in its tail.", "The rest of the states lies in shells that aren't named, such as most elements' outer s, or in no orbital, as between the atoms. Most metals' empty p shells aren't projected on, so their neighbours' counts and shares take in part of that weight.", "These states are calculated without spin–orbit coupling, which would split Sn 5p.", "The remaining notes are on the crystal's structure and ground state.", "r²SCAN puts grey tin, the reference for Sn, about 0.1 eV per atom too far below white tin, the metal (against the real difference in Mehl et al., arXiv:2010.07168). So a metal's formation energy can be about 0.1 eV too high for each Sn atom, as our fit to measured intermetallics also finds, with a wide scatter. That changes its energy above the hull only where elemental Sn is a competing phase."], "caution": "The crystal's structure or ground state is in some doubt; see the notes after the results.", "values": {"filled_shells": {"Zn 3d": {"electrons_per_atom": 9.9, "centre_eV": -7.82, "lower_mark_eV": -8.2, "upper_mark_eV": -7.4}, "Ga 4s": {"electrons_per_atom": 1.3, "centre_eV": -6.0, "lower_mark_eV": -10.0, "upper_mark_eV": -1.4}, "Ga 4p": {"electrons_per_atom": 2.2, "centre_eV": -3.88, "lower_mark_eV": -8.8, "upper_mark_eV": -0.7}, "Sn 5s": {"electrons_per_atom": 1.4, "centre_eV": -6.8, "lower_mark_eV": -10.3, "upper_mark_eV": -2.1}, "Sn 5p": {"electrons_per_atom": 2.4, "centre_eV": -3.33, "lower_mark_eV": -8.3, "upper_mark_eV": -0.5}}, "states_at_the_fermi_level_per_eV_per_atom": 0.33, "mean_states_per_eV_per_atom_in_ranges_from_the_fermi_level": {"−1.5 to 0 eV": 0.35, "−0.3 to 0 eV": 0.34, "0 to 0.3 eV": 0.33, "0 to 1.5 eV": 0.36}, "shares_at_the_fermi_level_percent": {"Ga 4p": 54, "Ga 4s": 16, "Sn 5p": 14, "Sn 5s": 2, "Zn 3d": 1, "the rest": 13}, "states_at_the_fermi_level_per_eV_per_atom_of_its_element": {"Zn 3d": 0.011, "Ga 4s": 0.087, "Ga 4p": 0.29, "Sn 5s": 0.061, "Sn 5p": 0.45}}, "structure": {"cell": {"a": 7.666, "b": 12.21, "c": 8.002}, "sites": [["Zn", "4a", 0, -0.0101, 0], ["Zn", "8b", 0.1813, 0.407, 0.0532], ["Ga", "4a", 0, 0.2145, 0.0438], ["Ga", "4a", 0, 0.4707, 0.3294], ["Ga", "8b", 0.1895, 0.0623, 0.2448], ["Ga", "8b", 0.2397, 0.2282, 0.8014], ["Sn", "4a", 0, 0.2866, 0.5528]], "relaxed_in": "r²SCAN", "starting_structure": "a calculated one from the Alexandria database"}, "ground_state": {"method": "r²SCAN", "program": "our DFT code", "energy_above_hull_meV_per_atom": 112, "magnetic_order": "none"}, "notes_on_the_results": {"notes": ["Within 1.5 eV of the Fermi level the density of states, per eV and atom and averaged over about 0.1 eV, is highest (0.40) at +1.30 eV. Within 1.5 eV of the Fermi level it is lowest (0.32) at −0.05 eV.", "The remaining notes are on the crystal's structure and ground state.", "The crystal's relaxation moved far from the starting structure."]}, "run_times": {"this_property": ["Our DFT code, r²SCAN single point with density of states (20 atoms, 180 k-points, 800-point k-mesh for the density of states): 2.5 min on 16 vCPUs (Intel Xeon)."]}}